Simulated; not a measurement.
{"formula": "Li3TlTiS4", "space_group": "P-43m", "property": "point defect", "of": {"defect": "interstitial S"}, "method": {"name": "HSE06 supercell at one k-point, with the atoms held where r²SCAN+rVV10 left them after a search in PBEsol, and corrected for its size", "program": "VASP 6.6.1, with our DFT code for the band gap and the permittivities, and pydefect 0.10.1 for the correction"}, "notes": ["Charges from +2 to −2 were calculated, in a supercell of 54 atoms whose images lie 10.5 Å apart. There, at one mean-value k-point, away from Γ, VASP relaxed 17 defect structures with PBEsol, and then, with r²SCAN+rVV10, the best at each charge that the defect held. A relaxation stops, often at its first step in the second functional, once it is predicted to gain under 4 meV more in the first or 8 meV in the second, and that gain is counted. One that runs out of steps may have up to 50 meV left. The size correction (after Kumagai and Oba) uses a static permittivity of 7.6.", "Only its likeliest places were calculated, so a lower one may have been missed. Only the nearest neighbours are listed, so longer bonds may be left out.", "The remaining notes are on the crystal's structure and ground state.", "The gap in r²SCAN+rVV10 is typically 20 to 30% too narrow, by our tests."], "caution": "Some of these results are doubtful; see the notes after them.", "structure": {"cell": {"a": 6.075}, "sites": [["Li", "3c", 0, 0.5, 0.5], ["Tl", "1a", 0, 0, 0], ["Ti", "1b", 0.5, 0.5, 0.5], ["S", "4e", 0.2869, 0.2869, 0.2869]], "relaxed_in": "r²SCAN+rVV10", "starting_structure": "a calculated one, made by putting other elements into a structure from the Materials Project or the Crystallography Open Database and relaxing it with the learned potential PET-OMat"}, "values": {"host_band_gap_eV": 3.6, "stable_charges": [2, 0, -2], "further_charges_may_be_stable": true, "transition_levels": [{"charges": "+2/0", "above_valence_band_eV": 0.63, "below_conduction_band_eV": 2.97}, {"charges": "0/-2", "above_valence_band_eV": 3.0, "below_conduction_band_eV": 0.61}]}, "ground_state": {"method": "r²SCAN+rVV10", "program": "our DFT code", "energy_above_hull_meV_per_atom": 75, "magnetic_order": "none"}, "notes_on_the_results": {"notes": ["VASP then ran HSE06 on six of the defect's structures and on the perfect cell, with the atoms held. Those are the states that were stable in r²SCAN or might become so, and the hybrid hasn't tested any other charge. The valence-band top is the perfect cell's highest level, moved by r²SCAN's step from its k-point to the true top, and the gap of 3.6 eV is HSE06's by our DFT code. These values leave out spin–orbit coupling, which narrows the ground state's gap by 0.07 eV.", "As the Fermi level rises through the gap, the defect's charge goes from +2 to 0, then −2. (+2/0) lies 0.63 eV above the valence-band top and 2.97 eV below the conduction-band bottom. It takes more than one electron at once, but there the charge +1 lies 0.07 eV higher, so near that a negative U isn't shown. (0/−2) lies 3.00 eV above the valence-band top and 0.61 eV below the conduction-band bottom. It takes more than one electron at once (negative U), and there the charge −1 lies 0.20 eV higher.", "Counting from the valence-band top, the study from r²SCAN+rVV10's energies, in the same gap, has (+2/+1) at 0.55 eV; (+1/0) at 0.60 eV; (0/−2) at 2.84 eV.", "At a charge of −2, it has 4 Li at 2.47 to 2.50 Å and 2 Tl at 2.81 Å. At a charge of 0, it has 1 S at 2.11 Å, 1 Ti at 2.42 Å and 1 Li at 2.45 Å, and one S atom has moved 1.2 Å away from it. At a charge of +2, it has 2 S at 2.07 to 2.10 Å, and one Li atom has moved 1.9 Å away from it.", "In the study in r²SCAN, the last hole at a charge of +2 is bound hardly more deeply, if at all, than one that traps itself in the perfect crystal, which gains 0.55 eV with its self-interaction avoided. So it may belong or pass to the host, and that charge may not be stable. In such a compound of Tl, HSE06's gap may be too wide as well as too narrow, and the levels' depths err with it."], "on_the_method": {"known_error": "This sort of defect wasn't checked systematically, but donors' levels deeper than 0.1 eV were 0.3 eV from measured ones on average, and anion vacancies' 0.5 eV."}}, "run_times": {"this_property": ["Our DFT code, r²SCAN single point, 2 runs (9 atoms): 7 s (256 k-points) and 8 s (54 k-points) on 4 vCPUs (AMD EPYC).", "Our DFT code, r²SCAN single point with band energies, 3 runs (9 atoms): from 8 s (54 k-points, bands at 19 k-points) to 8 s (5×5×5 k-mesh, bands at 4 k-points) on 4 vCPUs, summing to 24 s.", "Our DFT code, HSE06 single point with band energies, 2 runs (9 atoms, 54 k-points): 23 s (bands at 2 k-points) and 30 s (bands at 1 k-point) on 16 vCPUs (Intel Xeon).", "Our DFT code, r²SCAN DFPT Γ-point phonons, permittivity and Born charges with their ground state (9 atoms, 5×5×5 k-mesh, further k-points of its own for the field's response): 20 s on 16 vCPUs (Intel Xeon).", "pydefect, finite-size charge corrections, 25 runs: 2 to 4 s each on 4 vCPUs (AMD EPYC), summing to 57 s.", "Its runs, timed or not, include those on the perfect crystal, and the semilocal search for the defect's structures."]}}